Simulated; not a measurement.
{"material": "amorphous Al₃O₃N", "defect": "C in place of N", "method": "These results are calculated by density functional theory, in the hybrid HSE06 unless a key names another functional. The film is modelled by 6 periodic cells, with no surface, which were chosen from 12 for a low energy and a wide gap. First the learned potential PET-MAD-S 1.6 quenched them from the melt at about 60 K/ps, with springs to keep hot anions from pairing. r²SCAN then aged each by keeping whichever of over 100 local disturbances lowered it, and r²SCAN+rVV10 relaxed it to zero stress. Plain r²SCAN then relaxed its atoms once more. Each site is a random N atom of a cell. The film only relaxes about the defect, and isn't melted or annealed with it, so an impurity that was there during growth may be bonded otherwise. Our plane-wave PAW DFT code relaxed each charge at fixed volume and spin, first in r²SCAN (500 eV) from distorted starts and from the neighbouring charges' structures, and then in HSE06 (450 eV) from the best of those, at the k-point (¼, ¼, ¼), with Γ too for the band edges. Spin–orbit coupling and zero-point motion are left out. Charged cells have Kumagai and Oba's correction, and vertical levels that of Gake et al., both in our own code, with the film's dielectric constants from perturbation theory in r²SCAN, at Γ in one to three of its cells.", "known_error": "In our tests, mostly on vacancies, H and main-group guests in oxides and nitrides, a site's thermodynamic level in HSE06 moved by 0.05 eV in VASP at the same structures (root mean square), by 0.2 in a cell four times as large, and by 0.2 with 60% more starts, which moved a mean of six sites by 0.1. Most hardly moved, and a few by 1 eV or more. Those starts moved HSE06's vertical levels by 0.4 eV, and formation energies in both HSE06 and r²SCAN by 0.2, apart from two sites in Si₃N₄. Where we compared them, HSE06's gaps of such cells lay from about 1.5 eV under measured ones (SiO₂ and AlN) to about 1 over (Nb₂O₅), so whether a level near an edge is in a real film's gap isn't settled.", "check_against_measurements": "We found no measured level of an identified defect in an amorphous nitride. In HSE06, eleven vertical levels in amorphous oxides were 0.9 eV from measured absorption, photoemission and detrapping energies (root mean square), which misses our bar of 0.6, though an absorption also has the attraction that these leave out. The error in a change was 1.2 eV, against 2.1 for predicting none. HSE06's thermodynamic levels in two silicate glasses failed against redox potentials in melts: under 80% of pairs were in order, and changes were worse than predicting none. A melt compensates each charge and these cells don't, and the errors follow the defect's charge, by about 1 eV for each unit.", "definitions": "A level is the Fermi level at which two relaxed charges are equal in energy, whatever barrier lies between them. A vertical level keeps the atoms of its first charge, and has no attraction between electron and hole. Each method's edges are its own highest filled and lowest empty levels of the same cell with nothing added. They can be tail states, and they and the film's own traps can lie on the miscoordinated atoms that a fast quench leaves. U is the level at which a charge gains an electron less that at which it loses one. It is given only at sites where every carrier is on or beside the defect, so its mean needn't be the difference of the mean levels. A carrier counts as spread if under about half of it lies in a sphere of 15 atoms' volume. So small a cell can't hold a shallow, hydrogen-like state. A state with no unpaired electron is spin-restricted. Each method has its own state of each charge, which is the lowest that it found, except that one with a spread carrier has to be 0.7 eV lower to count, and one with a carrier trapped elsewhere 0.5 eV. Charges that weren't tried can be lower, as the film itself can trap further carriers. A bond is any contact within 0.45 Å of the covalent radii's sum that no third atom bridges at over 80°. Formation energies have the Fermi level at the method's own valence edge, and exchange atoms with graphite and N₂ molecules. They leave out what the glass itself gained, where undoing the defect shows a gain. An atom's spin or share is that in its Voronoi cell.", "charges_tried": ["+2", "+1", "0", "−1"], "site": "2 of 6", "place_angstrom": [2.71, 8.03, 6.5], "bonds_of_the_N_that_was_there_in_r2scan": "Al at 1.85, Al at 1.86, Al at 1.91, Al at 1.91 Å", "the_host_cells_atoms_by_number_of_bonds_in_r2scan": {"Al": {"4": 33, "5": 14, "6": 1}, "N": {"4": 16}, "O": {"2": 1, "3": 46, "4": 1}}, "structure_before_relaxing_made_from_the_r2scan_host": {"lattice_angstrom": [[10.83, -0.021, -0.147], [-0.018, 10.621, 0.015], [-0.146, 0.015, 10.441]], "positions_angstrom": {"Al1": [10.69, 5.09, 6.1], "Al2": [5.33, 10.4, 3.78], "Al3": [3.83, 0.73, 1.38], "Al4": [0.95, 2.64, 6.53], "Al5": [10.08, 8.61, 6.7], "Al6": [8.13, 3.46, 7.27], "Al7": [7.91, 5.09, 4.01], "Al8": [6.47, 2.72, 2.48], "Al9": [2.58, 6.71, 5.22], "Al10": [0.28, -0.1, 8.35], "Al11": [0.52, 5.83, 0.44], "Al12": [1.4, 1.16, 0.45], "Al13": [2.4, 9.8, 6.02], "Al14": [5.52, 9.74, 6.76], "Al15": [6.26, 5.84, 8.37], "Al16": [10.57, 10.01, 4.4], "Al17": [7.61, 9.39, 5.25], "Al18": [5.13, 4.28, 5.08], "Al19": [6.81, 8.02, 2.64], "Al20": [9.78, 3.62, 1.84], "Al21": [5.9, 6.08, 0.78], "Al22": [2.0, 3.89, 9.03], "Al23": [5.61, 6.8, 5.37], "Al24": [7.56, 3.8, 10.16], "Al25": [9.07, 10.27, 0.11], "Al26": [6.55, 1.73, 5.51], "Al27": [9.34, 2.59, 4.32], "Al28": [3.84, 0.28, 8.81], "Al29": [3.45, 6.28, -0.08], "Al30": [4.07, 6.45, 3.14], "Al31": [4.03, 7.61, 7.81], "Al32": [8.48, 0.0, 2.88], "Al33": [1.47, 7.63, 7.89], "Al34": [8.14, 0.36, 7.85], "Al35": [9.42, 7.2, 4.07], "Al36": [9.36, 6.21, 8.26], "Al37": [2.45, 9.14, 3.05], "Al38": [1.61, 2.55, 3.37], "Al39": [6.6, 0.96, -0.03], "Al40": [2.16, 9.0, 0.1], "Al41": [8.26, 7.08, 0.03], "Al42": [3.68, 1.49, 5.9], "Al43": [1.11, 5.94, 3.24], "Al44": [5.14, 3.01, 8.13], "Al45": [5.31, 8.86, -0.07], "Al46": [10.78, 8.47, 1.59], "Al47": [10.2, 2.21, 9.25], "Al48": [3.98, 3.88, 2.24], "N49": [4.31, 5.56, 1.53], "N50": [4.08, 5.74, 4.91], "N51": [10.48, 0.5, 9.99], "N52": [4.77, 9.23, 8.45], "N53": [2.74, 0.24, 10.27], "N54": [6.61, 7.81, 0.82], "N55": [2.49, 7.31, 3.38], "N56": [9.31, 8.7, 5.09], "N57": [7.06, 0.17, 6.4], "N58": [6.74, 4.03, 8.42], "N59": [4.36, 10.44, 5.41], "N60": [8.26, 3.55, 3.0], "N61": [5.06, 2.73, 6.18], "N62": [-0.16, 6.99, 7.38], "N63": [7.04, 9.61, 3.5], "O64": [1.22, 4.16, 7.43], "O65": [0.57, 9.86, 6.54], "O66": [10.7, 7.27, 2.91], "O67": [7.95, 6.73, 3.15], "O68": [5.43, 3.91, 3.37], "O69": [5.04, 6.16, 9.61], "O70": [2.9, 0.61, 7.28], "O71": [1.05, 7.47, 0.61], "O72": [1.55, 9.93, 4.37], "O73": [9.31, 0.78, 4.34], "O74": [8.66, 2.04, 8.21], "O75": [3.65, 3.57, 8.73], "O76": [5.44, 7.45, 3.58], "O77": [5.31, 1.39, 8.89], "O78": [1.87, 5.15, 10.28], "O79": [1.11, 5.73, 5.05], "O80": [7.54, -0.07, 9.43], "O81": [1.16, 2.73, -0.46], "O82": [10.95, 5.01, 1.82], "O83": [4.59, 2.29, 1.76], "O84": [6.26, 1.41, 3.76], "O85": [10.7, 2.56, 2.94], "O86": [9.31, 8.52, 0.47], "O87": [3.93, 10.11, 2.73], "O88": [5.23, 6.51, 7.14], "O89": [6.66, 5.3, 5.25], "O90": [7.48, 5.35, 0.52], "O91": [7.72, 6.85, 8.64], "O92": [2.14, 1.5, 2.04], "O93": [9.98, 9.72, 2.68], "O94": [10.52, 3.32, 5.43], "O95": [9.37, 5.64, 4.89], "O96": [2.41, 4.09, 3.03], "O97": [6.35, 8.34, 5.93], "O98": [9.41, 3.28, 0.08], "O99": [9.66, 6.06, 9.97], "O100": [9.35, 4.68, 7.42], "O101": [9.41, 9.77, 7.85], "O102": [1.44, 9.54, 1.67], "O103": [2.12, 2.13, 5.17], "O104": [2.76, 6.8, 8.72], "O105": [6.78, 2.63, 0.64], "O106": [5.39, 10.5, 0.67], "O107": [8.13, 0.56, 1.3], "O108": [7.92, 2.83, 5.64], "O109": [3.71, 8.1, 0.36], "O110": [0.3, 1.59, 7.77], "O111": [1.25, 9.09, 8.89], "C112": [2.71, 8.03, 6.5]}}, "gap_in_hse06_ev": 4.77, "gap_in_r2scan_ev": 3.84, "levels": [{"charges": "+2/+1", "above_valence_edge_in_hse06_ev": 1.76, "below_conduction_edge_in_hse06_ev": 3.01, "above_valence_edge_in_r2scan_ev": 1.08}, {"charges": "+1/0", "above_valence_edge_in_hse06_ev": 1.52, "below_conduction_edge_in_hse06_ev": 3.24, "above_valence_edge_in_r2scan_ev": 0.63}, {"charges": "0/−1", "above_valence_edge_in_hse06_ev": 2.04, "below_conduction_edge_in_hse06_ev": 2.72, "above_valence_edge_in_r2scan_ev": 1.42}, {"charges": "+2/0", "above_valence_edge_in_hse06_ev": 1.64, "below_conduction_edge_in_hse06_ev": 3.12, "above_valence_edge_in_r2scan_ev": 0.85}], "vertical_levels": [{"from_charge": "+2", "to_charge": "+1", "above_valence_edge_in_hse06_ev": 3.57, "below_conduction_edge_in_hse06_ev": 1.2}, {"from_charge": "+1", "to_charge": "+2", "above_valence_edge_in_hse06_ev": 0.05, "below_conduction_edge_in_hse06_ev": 4.72}, {"from_charge": "0", "to_charge": "−1", "above_valence_edge_in_hse06_ev": 3.43, "below_conduction_edge_in_hse06_ev": 1.33}, {"from_charge": "−1", "to_charge": "0", "above_valence_edge_in_hse06_ev": 0.88, "below_conduction_edge_in_hse06_ev": 3.89}], "u_by_charge_in_hse06_ev": {"+1": -0.24, "0": 0.52}, "states_in_hse06": [{"charge": "+2", "unpaired_electrons": 1, "carriers": "on or beside the defect", "lowest_of_the_charges_tried_at_fermi_levels": "below 1.64 eV", "formation_energy_in_r2scan_ev": 3.05, "correction_included_in_hse06_ev": 0.57, "bonds_of_the_added_C": "N at 1.49, Al at 2.08, Al at 2.11, Al at 2.17, Al at 2.42 Å", "new_bonds_between_anions": ["N59–C112 at 1.49 Å"], "atoms_with_most_spin": [{"atom": "C112", "spin": 0.51}, {"atom": "N59", "spin": 0.2, "from_the_added_atom_angstrom": 1.5, "bonds": "C at 1.49, Al at 1.95, Al at 1.95, Al at 1.99 Å"}], "other_minima": [{"uncorrected_energy_over_this_in_hse06_ev": 0.12, "unpaired_electrons": 1}, {"uncorrected_energy_over_this_in_hse06_ev": 0.28, "unpaired_electrons": 1}], "unpaired_electrons_tried_in_either_method": [1, 3], "starts": {"HSE06": 3, "r²SCAN": 14}, "largest_force_ev_per_angstrom": 0.012, "relaxed_positions_of_atoms_that_moved_over_0.15_angstrom": {"Al2": [5.31, 10.2, 3.8], "Al4": [0.71, 2.63, 6.46], "Al11": [0.54, 5.61, 0.42], "Al14": [5.62, 9.45, 6.8], "Al16": [10.51, 10.06, 4.08], "Al21": [5.76, 6.18, 0.69], "Al22": [1.92, 3.82, 8.83], "Al28": [4.0, 0.28, 8.8], "Al29": [3.1, 6.51, 0.05], "Al31": [4.3, 7.5, 7.98], "Al33": [1.26, 7.81, 8.16], "Al40": [2.34, 9.25, 0.18], "Al42": [3.38, 2.22, 6.47], "Al46": [10.87, 8.35, 1.45], "Al47": [10.04, 2.24, 9.4], "N49": [4.2, 5.66, 1.48], "N52": [4.91, 9.23, 8.55], "N53": [2.78, 0.38, 10.23], "N56": [9.47, 8.77, 5.0], "N59": [4.28, 9.6, 5.39], "O64": [1.05, 4.14, 7.34], "O65": [1.07, 9.25, 6.96], "O69": [4.98, 6.33, 9.5], "O70": [3.2, 0.58, 7.16], "O71": [1.34, 7.15, 0.71], "O72": [1.46, 10.03, 4.47], "O75": [3.42, 3.16, 8.1], "O78": [1.91, 5.08, 10.05], "O81": [1.05, 2.77, -0.58], "O84": [6.06, 1.31, 3.78], "O86": [9.41, 8.44, 0.35], "O88": [5.33, 6.31, 7.14], "O90": [7.34, 5.38, 0.48], "O93": [9.93, 9.72, 2.45], "O94": [10.34, 3.37, 5.39], "O97": [6.66, 8.19, 6.01], "O101": [9.52, 9.84, 7.65], "O103": [2.06, 2.31, 5.25], "O104": [2.72, 7.03, 8.56], "O110": [0.53, 1.32, 7.55], "O111": [1.01, 9.07, 9.35], "C112": [3.82, 8.34, 6.04]}}, {"charge": "+1", "unpaired_electrons": 0, "carriers": "on or beside the defect", "formation_energy_in_r2scan_ev": 4.13, "correction_included_in_hse06_ev": 0.1, "bonds_of_the_added_C": "O at 1.54, Al at 1.93, Al at 1.94, Al at 1.98 Å", "new_bonds_between_anions": ["O88–C112 at 1.54 Å"], "other_minima": [{"uncorrected_energy_over_this_in_hse06_ev": 0.18, "unpaired_electrons": 2}], "unpaired_electrons_tried_in_either_method": [0, 2], "starts": {"HSE06": 3, "r²SCAN": 19}, "largest_force_ev_per_angstrom": 0.024, "relaxed_positions_of_atoms_that_moved_over_0.15_angstrom": {"Al11": [0.34, 5.58, 0.5], "Al14": [5.44, 9.5, 6.75], "Al15": [6.66, 5.73, 8.61], "Al16": [10.51, 9.99, 4.23], "Al21": [5.66, 6.26, 0.48], "Al23": [5.48, 6.9, 5.31], "Al29": [2.81, 6.5, 0.3], "Al31": [4.11, 7.67, 8.37], "Al40": [2.33, 9.3, 0.09], "Al41": [8.27, 7.21, -0.07], "Al45": [5.37, 9.06, 0.03], "N49": [4.19, 5.67, 1.4], "N52": [4.82, 9.36, 8.62], "N53": [2.81, 0.41, 10.27], "O65": [0.72, 9.71, 6.73], "O69": [5.2, 6.48, 9.12], "O71": [1.15, 7.1, 0.89], "O78": [1.69, 5.04, 10.27], "O82": [10.8, 4.92, 1.92], "O88": [4.35, 7.75, 6.61], "O89": [6.56, 5.36, 5.37], "O90": [7.22, 5.43, 0.08], "O91": [7.88, 6.97, 8.52], "O97": [6.55, 8.17, 6.0], "O104": [2.68, 6.83, 8.97], "O106": [5.44, 10.63, 0.82], "O111": [1.21, 9.05, 9.1]}}, {"charge": "0", "unpaired_electrons": 1, "carriers": "on or beside the defect", "lowest_of_the_charges_tried_at_fermi_levels": "above 1.64 eV and below 2.04 eV", "formation_energy_in_r2scan_ev": 4.75, "bonds_of_the_added_C": "Al at 1.92, Al at 1.92, Al at 1.96, Al at 2.23 Å", "atoms_with_most_spin": [{"atom": "C112", "spin": 0.68}], "other_minima": [{"uncorrected_energy_over_this_in_hse06_ev": 2.03, "unpaired_electrons": 1, "carriers": "some trapped elsewhere in the film"}], "unpaired_electrons_tried_in_either_method": [1], "starts": {"HSE06": 2, "r²SCAN": 14}, "largest_force_ev_per_angstrom": 0.012, "relaxed_positions_of_atoms_that_moved_over_0.15_angstrom": {"Al11": [0.4, 5.63, 0.5], "Al21": [5.77, 6.2, 0.65], "Al29": [2.91, 6.51, 0.3], "Al31": [4.16, 7.43, 8.17], "Al40": [2.29, 9.26, 0.08], "O69": [5.17, 6.49, 9.45], "O71": [1.19, 7.17, 0.82], "O78": [1.75, 5.03, 10.34], "O82": [10.84, 4.94, 1.92], "O104": [2.7, 6.79, 8.96], "O109": [3.7, 8.23, 0.44]}}, {"charge": "−1", "unpaired_electrons": 0, "lowest_of_the_charges_tried_at_fermi_levels": "above 2.04 eV", "formation_energy_in_r2scan_ev": 6.18, "correction_included_in_hse06_ev": 0.21, "bonds_of_the_added_C": "Al at 1.87, Al at 1.88, Al at 1.92, Al at 1.94 Å", "unpaired_electrons_tried_in_either_method": [0], "starts": {"HSE06": 1, "r²SCAN": 7}, "largest_force_ev_per_angstrom": 0.014, "relaxed_positions_of_atoms_that_moved_over_0.15_angstrom": {"N59": [4.44, 10.58, 5.38]}}]}